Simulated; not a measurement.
{"series": "The Al vacancy on CuAl (space group C2/m)", "what_changes": "the face", "about": "These values are gathered from the members' own records, and the series may have further members that aren't given here. A pair of members is compared in the methods that have both. The methods disagree on it if two put it in opposite orders, each by more than any stated margin, and it's otherwise too close to tell if one is within that margin. Signs are counted likewise. A percentage is null where the mean size is within the margin. Agreement between methods doesn't show that they're right.", "quantities": [{"quantity": "its migration barrier in the easiest direction, in eV", "methods_and_checks": ["Plane-wave DFT, on the structures of each member's meta-GGA, which began from a learned potential's search. PBEsol and RPBE are single points. A migration barrier is the highest saddle of the lowest route found on which the defect advances without end, over the lowest form that has the same atoms, which needn't lie on that route. The faces are bare and relaxed, and are ideal cuts unless a note says otherwise. A plane's energy here is the mean of an ideal cut's two sides, so a single face of another plane can be lower. This method missed its lab check. The main method differed from 11 measured barriers of a metal's own adatom, on faces of Al, Cu, Ir, Rh and W, by 22% on average (9 too high), and gave no value for 1 more. Our limit for passing is 20%. Vacancies, formation energies and compounds' faces are unchecked."], "members": [{"member": "(001)", "note": "Its cell has 90 sites. In r²SCAN the Al vacancy on (001) rests at 0 K as Cu vacancy and Cu on Al's site, which is 0.21 eV lower, and its barrier counts from there.", "r²SCAN": 0.99, "PBEsol": 0.94, "RPBE": 0.7}, {"member": "(100)", "note": "Its cell has 76 sites. In r²SCAN the Al vacancy on (100) rests at 0 K as Al vacancy, Cu vacancy and Cu adatom, which is 0.31 eV lower, and its barrier counts from there. From the route's own lowest form its barrier is 0.79 eV in r²SCAN. In r²SCAN the Cu vacancy on (100) forms for under 0.15 eV, so in equilibrium this face wouldn't stay as it was cut.", "r²SCAN": 0.9, "PBEsol": 0.86, "RPBE": 0.63}, {"member": "(11-1)", "note": "Its cell has 81 sites. In r²SCAN the Al vacancy on (11-1) rests at 0 K as Al vacancy, Al on Cu's site and Cu on Al's site, which is 0.01 eV lower, and its barrier counts from there. Its face's top atoms have shifted, to a form that DFT puts under the ideal cut. We chose this cut among ideal ones. In r²SCAN the Al adatom on (11-1) forms for under 0.15 eV, so in equilibrium this face wouldn't stay in this form. In r²SCAN the Cu vacancy on (11-1) forms for under 0.15 eV, so in equilibrium this face wouldn't stay in this form.", "r²SCAN": 1.68, "PBEsol": 1.62, "RPBE": 1.39}, {"member": "(11-1), in a rearranged cut", "note": "Its cell has 78 sites. Its face's top atoms have shifted, to a form that DFT puts under the ideal cut. In r²SCAN the Al adatom on (11-1) forms for under 0.15 eV, so in equilibrium this face wouldn't stay in this form. In r²SCAN the Cu vacancy on (11-1) forms for under 0.15 eV, so in equilibrium this face wouldn't stay in this form.", "r²SCAN": 0.88, "PBEsol": 0.86, "RPBE": 0.79}, {"member": "(110)", "note": "Its cell has 72 sites. On the potential it also had a lower form that was too wide, deep or tangled to be followed. In r²SCAN the Al adatom on (110) forms for under 0.15 eV, so in equilibrium this face wouldn't stay as it was cut. In r²SCAN the Cu vacancy on (110) forms for under 0.15 eV, so in equilibrium this face wouldn't stay as it was cut.", "r²SCAN": 0.79, "PBEsol": 0.67, "RPBE": 0.69}, {"member": "(20-1)", "note": "Its cell has 128 sites. On the potential it also had a lower form that was too wide, deep or tangled to be followed. We chose this cut among ideal ones. In r²SCAN the Al adatom on (20-1) forms for under 0.15 eV, so in equilibrium this face wouldn't stay as it was cut. In r²SCAN the Cu vacancy on (20-1) forms for under 0.15 eV, so in equilibrium this face wouldn't stay as it was cut.", "r²SCAN": 0.95, "PBEsol": 0.92, "RPBE": 0.84}, {"member": "(20-1), in a rearranged cut", "note": "Its cell has 75 sites. In r²SCAN the Al vacancy on (20-1) rests at 0 K as Cu vacancy and Cu on Al's site, which is 0.27 eV lower, and its barrier counts from there. From the route's own lowest form its barrier is 0.48 eV in r²SCAN. Its face's top atoms have shifted, to a form that DFT puts under the ideal cut. In r²SCAN the Cu vacancy on (20-1) forms for under 0.15 eV, so in equilibrium this face wouldn't stay in this form.", "r²SCAN": 0.75, "PBEsol": 0.77, "RPBE": 0.5}], "agreement": {"margin": 0.05, "all methods": {"on_each_member's_sign": {"agree": 7, "disagree": 0}, "on_each_pair's_order": {"agree": 13, "disagree": 3, "too_close_to_tell": 5}}, "PBEsol against r²SCAN": {"on_each_member's_sign": {"agree": 7, "disagree": 0}, "on_each_pair's_order": {"agree": 17, "disagree": 0, "too_close_to_tell": 4}, "mean_difference": -0.0429, "mean_absolute_difference_as_percent_of_the_mean_size": 4.9, "mean_absolute_difference_in_changes_between_members_as_percent_of_their_mean_size": 16.0}, "RPBE against r²SCAN": {"on_each_member's_sign": {"agree": 7, "disagree": 0}, "on_each_pair's_order": {"agree": 13, "disagree": 2, "too_close_to_tell": 6}, "mean_difference": -0.2, "mean_absolute_difference_as_percent_of_the_mean_size": 20.2, "mean_absolute_difference_in_changes_between_members_as_percent_of_their_mean_size": 35.0}}}, {"quantity": "its activation energy in the easiest direction, with its effective formation from the bulk at the exact composition, in eV", "methods_and_checks": ["Plane-wave DFT, on the structures of each member's meta-GGA, which began from a learned potential's search. PBEsol and RPBE are single points. A migration barrier is the highest saddle of the lowest route found on which the defect advances without end, over the lowest form that has the same atoms, which needn't lie on that route. The faces are bare and relaxed, and are ideal cuts unless a note says otherwise. A plane's energy here is the mean of an ideal cut's two sides, so a single face of another plane can be lower. This method missed its lab check. The main method differed from 11 measured barriers of a metal's own adatom, on faces of Al, Cu, Ir, Rh and W, by 22% on average (9 too high), and gave no value for 1 more. Our limit for passing is 20%. Vacancies, formation energies and compounds' faces are unchecked."], "members": [{"member": "(001)", "note": "Its cell has 90 sites. In r²SCAN the Al vacancy on (001) rests at 0 K as Cu vacancy and Cu on Al's site, which is 0.21 eV lower, and its barrier counts from there.", "r²SCAN": 1.93, "PBEsol": 1.88, "RPBE": 1.45}, {"member": "(100)", "note": "Its cell has 76 sites. In r²SCAN the Al vacancy on (100) rests at 0 K as Al vacancy, Cu vacancy and Cu adatom, which is 0.31 eV lower, and its barrier counts from there. From the route's own lowest form its barrier is 0.79 eV in r²SCAN. In r²SCAN the Cu vacancy on (100) forms for under 0.15 eV, so in equilibrium this face wouldn't stay as it was cut.", "r²SCAN": 1.73, "PBEsol": 1.63, "RPBE": 1.33}, {"member": "(11-1)", "note": "Its cell has 81 sites. In r²SCAN the Al vacancy on (11-1) rests at 0 K as Al vacancy, Al on Cu's site and Cu on Al's site, which is 0.01 eV lower, and its barrier counts from there. Its face's top atoms have shifted, to a form that DFT puts under the ideal cut. We chose this cut among ideal ones. In r²SCAN the Al adatom on (11-1) forms for under 0.15 eV, so in equilibrium this face wouldn't stay in this form. In r²SCAN the Cu vacancy on (11-1) forms for under 0.15 eV, so in equilibrium this face wouldn't stay in this form.", "r²SCAN": 2.08, "PBEsol": 1.97, "RPBE": 1.69}, {"member": "(11-1), in a rearranged cut", "note": "Its cell has 78 sites. Its face's top atoms have shifted, to a form that DFT puts under the ideal cut. In r²SCAN the Al adatom on (11-1) forms for under 0.15 eV, so in equilibrium this face wouldn't stay in this form. In r²SCAN the Cu vacancy on (11-1) forms for under 0.15 eV, so in equilibrium this face wouldn't stay in this form.", "r²SCAN": 1.1, "PBEsol": 1.08}, {"member": "(110)", "note": "Its cell has 72 sites. On the potential it also had a lower form that was too wide, deep or tangled to be followed. In r²SCAN the Al adatom on (110) forms for under 0.15 eV, so in equilibrium this face wouldn't stay as it was cut. In r²SCAN the Cu vacancy on (110) forms for under 0.15 eV, so in equilibrium this face wouldn't stay as it was cut.", "r²SCAN": 1.04, "PBEsol": 0.9, "RPBE": 0.91}, {"member": "(20-1)", "note": "Its cell has 128 sites. On the potential it also had a lower form that was too wide, deep or tangled to be followed. We chose this cut among ideal ones. In r²SCAN the Al adatom on (20-1) forms for under 0.15 eV, so in equilibrium this face wouldn't stay as it was cut. In r²SCAN the Cu vacancy on (20-1) forms for under 0.15 eV, so in equilibrium this face wouldn't stay as it was cut.", "r²SCAN": 1.97, "PBEsol": 1.93, "RPBE": 1.64}, {"member": "(20-1), in a rearranged cut", "note": "Its cell has 75 sites. In r²SCAN the Al vacancy on (20-1) rests at 0 K as Cu vacancy and Cu on Al's site, which is 0.27 eV lower, and its barrier counts from there. From the route's own lowest form its barrier is 0.48 eV in r²SCAN. Its face's top atoms have shifted, to a form that DFT puts under the ideal cut. In r²SCAN the Cu vacancy on (20-1) forms for under 0.15 eV, so in equilibrium this face wouldn't stay in this form.", "r²SCAN": 1.05, "PBEsol": 0.99, "RPBE": 0.84}], "agreement": {"margin": 0.05, "all methods": {"on_each_member's_sign": {"agree": 7, "disagree": 0}, "on_each_pair's_order": {"agree": 17, "disagree": 1, "too_close_to_tell": 3}}, "PBEsol against r²SCAN": {"on_each_member's_sign": {"agree": 7, "disagree": 0}, "on_each_pair's_order": {"agree": 17, "disagree": 0, "too_close_to_tell": 4}, "mean_difference": -0.0743, "mean_absolute_difference_as_percent_of_the_mean_size": 4.8, "mean_absolute_difference_in_changes_between_members_as_percent_of_their_mean_size": 9.5}, "RPBE against r²SCAN": {"on_each_member's_sign": {"agree": 6, "disagree": 0}, "on_each_pair's_order": {"agree": 12, "disagree": 0, "too_close_to_tell": 3}, "mean_difference": -0.323, "mean_absolute_difference_as_percent_of_the_mean_size": 19.8, "mean_absolute_difference_in_changes_between_members_as_percent_of_their_mean_size": 29.2}}}]}